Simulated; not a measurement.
{"formula": "CaYAuGa", "space_group": "P4mm", "property": "Mössbauer parameters", "of": {"nucleus": "197Au"}, "method": {"name": "r²SCAN", "program": "dft", "known_error": "Those of linear gold(I) were 11 to 38% too small, and those of square-planar gold(III) up to 1.9 mm/s off, most of all where the measured one is near zero."}, "notes": ["Spin–orbit coupling is left out, which can move the gradients at and beside Au. In our tests it moved some heavy elements' by next to nothing, and Bi's in Bi₂Se₃ by over half.", "The line was fitted to shifts from −1.47 to +2.45 mm/s, so one outside that range may be further off."], "structure": {"cell": {"a": 3.608, "c": 7.233}, "sites": [["Ca", "1a", 0, 0, 0], ["Y", "1a", 0, 0, 0.4929], ["Au", "1b", 0.5, 0.5, 0.2669], ["Ga", "1b", 0.5, 0.5, 0.7319]], "relaxed_in": "r²SCAN", "starting_structure": "a calculated one from the Alexandria database"}, "values": {"sites": {"Au": {"isomer_shift_mm_per_s": null, "quadrupole_splitting_mm_per_s": -0.36, "Vzz_1e21_V_per_m2": -3.38, "asymmetry": 0, "Vzz_axis": "along c (towards a neighbouring Ga)"}}}, "ground_state": {"method": "r²SCAN", "program": "dft", "energy_above_hull_meV_per_atom": 83, "magnetic_order": "none"}, "notes_on_the_results": {"notes": ["The parameters are for atoms at rest. Velocities are for the γ ray of 77.3 keV. The splitting has the sign of eQVzz, for the ground level's tabulated quadrupole moment Q of +547 mb (Stone, IAEA, INDC(NDS)-0833, 2021).", "At Au the isomer shift comes out as +6.14 mm/s.", "By Löwdin's projections in the DFT code, Au's d orbitals hold 9.62 electrons, and dxy + dx²−y² − (dxz + dyz)/2 − dz² is 0.00, with z along the axis of Vzz. These counts move charge from anions to cations, so they compare only between sites with like neighbours, and to about 0.03 electron. A positive imbalance makes Vzz more positive, but uneven p orbitals, which aren't counted, often outweigh it.", "The isomer shift is against a source in Pt, from the density at the nucleus by a straight line that is fitted to the measured shifts of 12 sites. It misses those by nearly a fifth of their range, so the shift isn't given as a value."]}, "run_times": {"this_property": ["r²SCAN single point with electric field gradients (4 atoms, 10,580 k-points): 3.3 min on 4 vCPUs (Intel Xeon).", "r²SCAN single point with electric field gradients on a coarser k-mesh as a check (4 atoms, 4,096 k-points): 52 s on 4 vCPUs (Intel Xeon).", "r²SCAN single point (4 atoms, 2,250 k-points): 56 s on 4 vCPUs (Intel Xeon).", "Together these used 20 vCPU-minutes."]}}